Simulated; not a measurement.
{"material": "amorphous SiO₂/largely crystalline HfO₂ with an oxide layer of 50% Gd and 50% Yb", "family": "dipole layers between amorphous silica and largely crystalline hafnia", "design": {"dopant": "Gd", "codopant": "Yb", "share": 50}, "added_cations_1e14_per_cm2": {"Gd": 3.63, "Yb": 3.63}, "method": "Learned potentials made this structure. NEP89 quenched the two films, and PET-MAD relaxed them, and then, with every mass set to 25 u, melted the middle of the stack at 5000 K, held it at 3200 K for 4.5 ps, cooled it to 1400 K in 9 ps and then to 100 K, and relaxed it. r²SCAN in VASP at 420 eV (PAW, Γ point, dipole correction) then relaxed it for up to 12 steps, towards 0.12 eV/Å. Atoms tagged 0 stayed where the potentials put them, and those tagged 2 moved as one body. A threshold shift is the vacuum step of a blank, which is the same stack with a layer of HfO₂, less this stack's. The learned potential is poor for open 4f shells, so it melted Y in place of Gd, and only the DFT relaxation tells the two apart. There Gd is trivalent, with its 4f electrons held in the core, so their levels are left out of the gap. The learned potential is poor for open 4f shells, so it melted Lu in place of Yb, and only the DFT relaxation tells the two apart. There Yb is trivalent, with its 4f electrons held in the core, so their levels are left out of the gap. Our DFT code has no PAW file of Eu, Gd or Yb with 4f in the core, so VASP calculated these cells. The undoped ones are our DFT code's.", "check_against_measurements": "This method missed its check: for six elements, differences between mean shifts were 0.32 V off, where 0.25 was allowed and predicting no change gives 0.44. That supports a large change's direction, and not its size. The other quantities are unchecked. Measured with Gd alone, in other stacks: about −0.35 V from a cap of unknown dose, though +0.11 V without the gate's silicon overlayer (Caraveo-Frescas et al., Applied Physics Letters, 2012). No measured shift was compared for Yb.", "limits": "There is no silicon channel, gate metal or fixed charge, and the layer was put at the interface by hand. The potentials have no explicit long-range electrostatics. PET-MAD's energies favour large dipoles more than r²SCAN's do, so it probably exaggerates differences between layers. The slab's free faces can set its gap. The melt's height is fixed by an assumed volume for each oxide, which the added thickness mostly repeats.", "note": "This is one small glass. Its step scatters from glass to glass by 0.6 to 1.2 V, depending on the layer, so only the mean of many is a prediction. A state's shares are of its weight inside VASP's PAW spheres, and another division would give other shares.", "zero_of_the_shifts": "The blank only adds HfO₂ to HfO₂, which should shift nothing, yet its vacuum step lies 0.26 ± 0.05 V from that of the stack with no layer, for an unknown cause. So the zero of these shifts is unsure by about that much, and those from the blank were mostly more negative than the measured ones.", "threshold_shift_of_all_cells_V": {"mean": -0.424, "standard_error": 0.083, "cells": 128, "mean_from_the_stack_with_no_layer": -0.159}, "r2SCAN": {"vacuum_step_hafnia_less_silica_eV": -0.85, "slab_gap_eV": 4.41, "highest_filled_state_shares": {"O": 0.84, "Si": 0.0, "Hf": 0.02, "Yb": 0.08, "Gd": 0.06}, "lowest_empty_state_shares": {"O": 0.14, "Si": 0.0, "Hf": 0.86, "Yb": 0.0, "Gd": 0.0}, "threshold_shift_V": -1.046, "largest_force_left_eV_per_angstrom": 0.218, "dopants": {"Gd": {"effective_coordination_number": 5.61, "oxygen_bond_angstrom": 2.295, "share_of_its_oxygens_on_Si": 0.43, "share_of_its_oxygens_on_Hf": 0.52}, "Yb": {"effective_coordination_number": 5.44, "oxygen_bond_angstrom": 2.209, "share_of_its_oxygens_on_Si": 0.41, "share_of_its_oxygens_on_Hf": 0.64}}, "Si_O_Si_bridges": 41, "oxygens_on_one_Si": 14, "O_O_bonds": 0}, "structure_from_the_learned_potentials": {"cell_angstrom": [10.5, 10.5, 29.0], "elements": "O O O O Si Si O Si Si Si Si O O Si O O O O Si O O O Si O O O Si Si O Si Si Si Si O O O O Si O O O Si O Si O O O O Si O O O O O O Si Si O Si O O O O O Si O O O O Si O O Hf O O O O O O O O O O O O O O Hf O Hf O Hf O O Hf O O O O O Hf Hf O Hf O O O O O Hf O Hf Hf Hf O Hf O Hf O Hf O O O O O O Hf Hf Hf O Hf O O O Hf Hf Hf O O O O Hf Hf O Yb O O O O O O Gd O O O O O Gd Yb Yb Gd Yb O Gd", "tags": "11100110101111110100100100100100010101110111101110000011010011101010010111211112112221122211221212112121222222211222121212121112221211212112111211111111111111111111", "positions_angstrom": [[0.552, 6.747, 9.522], [9.638, 7.495, 11.603], [10.358, 7.728, 14.098], [1.158, 9.436, 7.327], [10.282, 9.322, 8.133], [6.822, 5.675, 12.537], [5.685, 6.013, 13.577], [3.871, 9.848, 6.641], [9.739, 6.668, 13.016], [7.702, 5.45, 6.592], [3.919, 0.187, 9.603], [1.7, 7.903, 11.538], [10.27, 4.298, 9.609], [6.093, 9.198, 14.67], [4.703, 3.402, 17.766], [8.898, 2.162, 12.049], [6.388, 6.367, 6.393], [0.094, 0.191, 11.735], [8.786, 3.986, 8.985], [4.925, 8.612, 6.471], [0.126, 5.355, 13.058], [4.45, 1.598, 8.962], [5.206, 7.167, 7.154], [7.85, 10.25, 11.662], [5.641, 7.363, 8.719], [8.546, 9.056, 5.553], [4.89, 3.015, 16.17], [4.771, 2.083, 7.449], [7.656, 3.997, 5.858], [1.083, 5.259, 9.782], [1.164, 9.407, 5.715], [3.706, 4.853, 8.049], [9.131, 0.048, 5.956], [4.846, 4.941, 9.234], [3.899, 6.18, 7.114], [7.789, 3.487, 10.148], [9.299, 10.493, 7.586], [7.467, 2.852, 11.586], [5.791, 10.13, 13.308], [4.629, 8.48, 15.047], [9.624, 7.906, 7.672], [9.127, 0.509, 12.396], [1.919, 5.272, 11.189], [6.237, 0.127, 11.806], [4.011, 6.896, 10.761], [0.422, 7.996, 5.307], [2.57, 0.389, 10.511], [6.527, 6.177, 11.013], [5.303, 6.344, 9.951], [3.931, 3.467, 7.217], [6.352, 2.299, 7.317], [4.395, 0.877, 6.406], [0.125, 0.099, 5.249], [2.744, 9.601, 5.456], [5.613, 8.396, 18.565], [1.695, 0.561, 11.891], [9.46, 7.758, 6.037], [9.192, 0.447, 13.974], [7.792, 2.586, 6.663], [8.871, 6.288, 5.816], [7.026, 4.054, 12.551], [6.283, 1.758, 11.67], [8.201, 6.163, 13.269], [8.246, 1.367, 5.674], [2.739, 6.598, 11.708], [8.867, 2.793, 7.875], [1.754, 2.044, 12.573], [2.251, 5.004, 8.748], [7.91, 5.144, 8.198], [0.332, 7.913, 10.609], [3.472, 9.816, 8.229], [0.026, 9.226, 9.718], [1.346, 2.701, 18.435], [0.126, 1.148, 17.924], [1.154, 9.711, 23.748], [6.34, 9.989, 16.144], [0.283, 7.88, 17.77], [0.062, 2.697, 19.991], [2.525, 6.647, 15.801], [6.397, 6.212, 23.751], [0.068, 9.69, 19.572], [2.384, 4.421, 18.119], [1.469, 7.96, 21.931], [9.212, 9.715, 23.698], [9.208, 6.22, 23.705], [4.226, 1.578, 15.772], [7.975, 9.837, 19.999], [5.249, 0.963, 23.319], [3.999, 4.47, 21.738], [7.841, 6.216, 22.229], [6.017, 6.138, 16.439], [3.853, 7.869, 19.559], [3.999, 0.963, 21.733], [6.725, 4.465, 21.935], [6.742, 6.471, 18.292], [6.724, 0.964, 21.935], [2.8, 6.223, 20.102], [3.955, 6.223, 23.696], [8.035, 6.311, 20.004], [10.028, 9.841, 16.339], [5.253, 4.464, 23.322], [3.969, 1.109, 19.69], [6.723, 7.964, 21.937], [3.876, 4.439, 19.521], [1.472, 0.963, 21.931], [9.251, 0.964, 21.745], [9.211, 2.714, 23.7], [6.398, 9.714, 23.751], [1.47, 4.466, 21.925], [2.587, 9.712, 22.215], [3.956, 9.715, 23.688], [9.431, 0.963, 19.632], [1.079, 9.756, 17.646], [0.006, 0.962, 23.326], [9.25, 4.466, 21.746], [5.249, 7.964, 23.323], [0.898, 2.32, 15.305], [0.007, 4.463, 23.326], [9.288, 6.024, 16.236], [0.004, 7.961, 23.329], [8.133, 8.053, 17.942], [1.153, 6.209, 23.749], [8.049, 1.126, 17.978], [1.154, 2.716, 23.742], [5.474, 0.642, 18.424], [2.704, 2.711, 20.075], [6.607, 2.658, 18.471], [2.59, 6.214, 22.217], [7.839, 9.714, 22.227], [3.956, 2.715, 23.687], [9.294, 4.408, 19.527], [6.398, 2.714, 23.746], [5.148, 6.008, 19.323], [2.917, 8.588, 17.953], [7.841, 2.714, 22.225], [7.038, 9.808, 18.166], [2.588, 2.716, 22.213], [4.3, 4.178, 15.232], [8.022, 2.668, 20.043], [9.252, 7.961, 21.745], [0.004, 6.025, 19.452], [9.607, 7.816, 19.51], [4.374, 6.193, 15.078], [3.998, 7.962, 21.735], [7.753, 4.74, 15.651], [7.575, 4.503, 18.156], [5.282, 2.787, 19.995], [3.106, 6.609, 13.263], [2.656, 0.938, 18.125], [6.529, 2.873, 16.27], [3.26, 9.742, 20.191], [0.034, 3.3, 13.455], [10.283, 3.899, 17.794], [2.219, 9.984, 15.8], [8.912, 3.28, 14.823], [5.145, 10.163, 10.634], [7.375, 8.304, 14.532], [0.881, 5.846, 17.217], [4.143, 9.998, 16.792], [2.488, 1.274, 14.578], [9.413, 1.453, 15.939], [9.039, 8.088, 15.774], [2.339, 10.158, 13.085], [2.002, 8.292, 14.279]]}, "structure_after_r2SCAN": {"cell_angstrom": [10.5, 10.5, 29.0], "elements": "O O O O Si Si O Si Si Si Si O O Si O O O O Si O O O Si O O O Si Si O Si Si Si Si O O O O Si O O O Si O Si O O O O Si O O O O O O Si Si O Si O O O O O Si O O O O Si O O Hf O O O O O O O O O O O O O O Hf O Hf O Hf O O Hf O O O O O Hf Hf O Hf O O O O O Hf O Hf Hf Hf O Hf O Hf O Hf O O O O O O Hf Hf Hf O Hf O O O Hf Hf Hf O O O O Hf Hf O Yb O O O O O O Gd O O O O O Gd Yb Yb Gd Yb O Gd", "tags": "11100110101111110100100100100100010101110111101110000011010011101010010111211112112221122211221212112121222222211222121212121112221211212112111211111111111111111111", "positions_angstrom": [[0.489, 6.732, 9.551], [9.424, 7.619, 11.521], [9.965, 8.025, 14.067], [1.158, 9.436, 7.327], [10.282, 9.322, 8.133], [6.587, 5.744, 12.594], [5.616, 5.814, 13.857], [3.871, 9.848, 6.641], [9.486, 6.894, 12.996], [7.702, 5.45, 6.592], [3.776, 0.244, 9.589], [1.505, 7.941, 11.596], [10.255, 4.28, 9.632], [5.611, 9.39, 14.623], [4.086, 3.664, 17.631], [8.652, 2.248, 11.97], [6.388, 6.367, 6.393], [-0.161, 0.286, 11.638], [8.786, 3.986, 8.985], [4.925, 8.612, 6.471], [-0.007, 5.667, 13.086], [4.45, 1.598, 8.962], [5.206, 7.167, 7.154], [7.599, 10.333, 11.633], [5.641, 7.363, 8.719], [8.546, 9.056, 5.553], [4.315, 3.225, 16.056], [4.771, 2.083, 7.449], [7.656, 3.997, 5.858], [1.069, 5.252, 9.78], [1.164, 9.407, 5.715], [3.706, 4.853, 8.049], [9.131, 0.048, 5.956], [4.802, 4.976, 9.271], [3.899, 6.18, 7.114], [7.681, 3.514, 10.046], [9.299, 10.493, 7.586], [7.242, 2.923, 11.464], [5.477, 10.33, 13.264], [4.116, 8.723, 14.95], [9.624, 7.906, 7.672], [8.886, 0.611, 12.328], [1.848, 5.29, 11.217], [5.998, 0.228, 11.772], [3.745, 7.02, 10.565], [0.422, 7.996, 5.307], [2.378, 0.569, 10.415], [6.19, 6.393, 11.167], [5.132, 6.437, 9.952], [3.931, 3.467, 7.217], [6.352, 2.299, 7.317], [4.395, 0.877, 6.406], [0.125, 0.099, 5.249], [2.744, 9.601, 5.456], [4.961, 8.724, 18.402], [1.428, 0.754, 11.772], [9.46, 7.758, 6.037], [8.899, 0.606, 13.905], [7.792, 2.586, 6.663], [8.871, 6.288, 5.816], [6.83, 4.164, 12.362], [6.04, 1.853, 11.55], [7.979, 6.318, 13.195], [8.246, 1.367, 5.674], [2.6, 6.682, 11.656], [8.867, 2.793, 7.875], [1.341, 2.243, 12.45], [2.251, 5.004, 8.748], [7.91, 5.144, 8.198], [0.192, 7.926, 10.595], [3.472, 9.816, 8.229], [0.021, 9.249, 9.704], [0.719, 3.022, 18.299], [-0.489, 1.478, 17.833], [0.479, 10.054, 23.585], [5.842, 10.233, 16.047], [-0.337, 8.215, 17.653], [-0.578, 3.035, 19.861], [2.099, 6.831, 15.666], [5.722, 6.556, 23.588], [-0.577, 10.021, 19.442], [1.785, 4.712, 17.986], [0.794, 8.304, 21.768], [8.537, 10.059, 23.535], [8.533, 6.563, 23.542], [3.704, 1.755, 15.7], [7.346, 10.149, 19.877], [4.574, 1.306, 23.156], [3.324, 4.813, 21.575], [7.166, 6.559, 22.066], [5.38, 6.346, 16.435], [3.217, 8.181, 19.434], [3.324, 1.306, 21.57], [6.05, 4.808, 21.772], [6.113, 6.798, 18.234], [6.048, 1.307, 21.772], [2.144, 6.554, 19.945], [3.28, 6.566, 23.533], [7.387, 6.662, 19.888], [9.429, 10.175, 16.299], [4.578, 4.808, 23.16], [3.328, 1.438, 19.532], [6.048, 8.308, 21.774], [3.253, 4.758, 19.385], [0.797, 1.306, 21.768], [8.576, 1.307, 21.582], [8.536, 3.057, 23.537], [5.723, 10.058, 23.588], [0.794, 4.81, 21.762], [1.912, 10.055, 22.052], [3.281, 10.058, 23.525], [8.804, 1.299, 19.508], [0.467, 10.084, 17.541], [-0.669, 1.306, 23.163], [8.575, 4.81, 21.583], [4.574, 8.307, 23.16], [0.39, 2.607, 15.249], [-0.668, 4.806, 23.163], [8.726, 6.326, 16.131], [-0.671, 8.304, 23.166], [7.507, 8.362, 17.825], [0.478, 6.552, 23.586], [7.425, 1.44, 17.884], [0.479, 3.059, 23.579], [4.862, 0.932, 18.322], [2.064, 3.039, 19.927], [5.991, 2.977, 18.365], [1.914, 6.557, 22.054], [7.164, 10.058, 22.064], [3.281, 3.058, 23.524], [8.673, 4.727, 19.391], [5.722, 3.057, 23.584], [4.505, 6.341, 19.233], [2.27, 8.861, 17.843], [7.166, 3.057, 22.062], [6.433, 10.122, 18.061], [1.913, 3.059, 22.05], [3.641, 4.313, 15.078], [7.384, 2.995, 19.915], [8.576, 8.304, 21.582], [-0.664, 6.352, 19.326], [8.966, 8.156, 19.378], [3.909, 6.302, 15.024], [3.323, 8.306, 21.572], [7.177, 5.065, 15.531], [6.953, 4.826, 18.078], [4.644, 3.122, 19.862], [3.093, 6.778, 13.164], [2.034, 1.251, 17.979], [5.959, 3.168, 16.164], [2.612, 10.077, 20.033], [-0.393, 3.576, 13.386], [9.667, 4.211, 17.667], [1.668, 10.209, 15.679], [8.381, 3.612, 14.675], [4.924, 10.176, 10.645], [6.825, 8.389, 14.513], [0.309, 6.179, 17.106], [3.587, 10.185, 16.717], [1.963, 1.501, 14.514], [8.798, 1.773, 15.845], [8.556, 8.382, 15.693], [2.097, 10.399, 12.982], [1.695, 8.494, 14.133]]}, "run_times": ["melt and quench of 2 cells with the learned potential PET-MAD, 64 runs (164 atoms): 2,868 to 4,470 s each on 4 vCPUs (AMD EPYC, Intel Xeon).", "r²SCAN relaxation in VASP, 128 runs (164 atoms): 917 to 5,126 s each on 16 vCPUs (AMD EPYC, Intel Xeon).", "HSE06 single point in VASP, 4 runs (164 atoms): 1,371 to 2,022 s each on 16 vCPUs (AMD EPYC, Intel Xeon)."]}